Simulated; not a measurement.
{"series": "Guests making the same hops into vacancies of amorphous Ni₆₀Nb₄₀, in which only the guest changes", "guest": "Li", "host": "amorphous Ni₆₀Nb₄₀", "what": "One Li atom on a site of Nb or Ni, hopping into a vacancy of that site's element beside it. A real glass needn't diffuse by vacancies, which can close up, above all when it's warm.", "method": "Plane-wave PAW DFT in our DFT code, in neutral cells at the host's own lattice, with a Gaussian smearing of 0.1 eV and no vibrational terms. r²SCAN relaxed the atoms to about 0.025 eV/Å, and ran climbing-image elastic bands to 0.06, at the one k-point (¼, ¼, ¼) and without the program's default test that a top has only one unstable direction. Its energies are single points with a search for lower electronic states, on a shifted 2×2×2 mesh, with a smooth cutoff centred on 510 eV, and are extrapolated to no smearing. PBEsol and RPBE have the same structures, scaled to the host's volume in that functional, with no relaxation or search of their own, so a very low barrier can come out negative. They start from r²SCAN's state, or for a foreign guest from V to Ni afresh, with a moment on it.", "search": "The learned potential PET-MAD-S 1.6 tried 96 random vacancies, each with up to three of its nearest like atoms. 64 stayed open at both ends of a hop with a barrier, and each took its easiest such hop. r²SCAN ran 12 of them for the host's own atom, and these are among those that it confirmed. So they aren't a fair sample of all its sites, and probably favour that atom over a guest. A guest starts from that atom's band. The potential also relaxed three bowed paths for it, and r²SCAN ran the lowest that went another way, if that was about as low. Other neighbours' hops, and the vacancy's way back round the guest, weren't tried.", "definitions": "The substitution energy is that of exchanging a host atom for the guest, with both elements as reservoirs. It and the binding count from any lower state to which the host relaxed once its atom was put back (host_settled_by_eV). A vacancy's formation energy is against its own element too. The binding is positive where the guest makes the vacancy cheaper to form. The barrier is the path's top over its start. The activation over the host's own atom is the guest's barrier, less that atom's on the same hop and less the binding. An element's reference is its crystal, relaxed in each functional: body-centred cubic Li; body-centred cubic Nb; face-centred cubic Ni (μB an atom: 0.7 in r²SCAN, 0.6 in PBEsol, 0.7 in RPBE). A rate is (kT/h) exp(−barrier/kT), with that prefactor assumed, for a guest that is already at the start. It ignores the hop back, and so is no rate of diffusion. Neighbours lie within 0.45 Å of the sum of the two covalent radii. Charges and volumes are Bader's, and are null where the program warned of unstable basins at or beside the guest, and for Be, whose charges proved erratic. Moments are Hirshfeld's, and in a host that is otherwise no magnet a small one on the cell alone may be an artefact. atoms_near lists those within 3.6 Å of the guest, by their x, y and z from it in Å. band is at the one k-point, and gives each image's distance of the guest from its start in Å, and its energy in eV. Of the other bands, an unfinished one was usually stopped as too high, so its top is no saddle, and one to no well ends under 0.05 eV below its top. band's_warnings are the program's own codes. estimated_change_at_a_relaxed_volume_eV comes from the pressures and the bulk modulus, and isn't included in any value.", "lab_check": "This missed its check. In 14 cases in glasses of metals alone, changes between guests in the main method's mean activation over the host's own atom were set against those in measured activation energies of diffusion (Hahn et al., 1987; Dörner and Mehrer, 1991; Sharma et al., 1994; Faupel et al., 2003). They were off by a mean of 0.28 eV, or 99% of their measured size, and 3 of the 6 over 0.3 eV had the right sign. No barrier, binding, substitution energy or vacancy's energy was checked by itself.", "known_errors": "Sites differ, and one guest's barriers in one host scatter by a median 60% of their mean. A missed path leaves a barrier too high. Twice as many bowed paths from another seed moved 48 barriers by a mean of 0.000 eV (0.0% of their mean size). Going from the one k-point to the mesh moved 1309 barriers of voids and vacancies by a mean of 0.05 eV (5% of their mean size), and a 3×3×3 mesh then moved 16 voids' barriers by a mean of 0.02 eV (1% of their mean size). VASP's r²SCAN, on the same structures, differed from 23 barriers by a mean of 0.005 eV (0.5% of their mean size). The test of a top's order left 13 voids' barriers unchanged, 12 of them in metallic glasses. Three more, in trial cells of nitrides, gave no comparison, as the repeat found a lower start. No larger cell was tried.", "the_host": {"cells": "3 periodic cells with no surface, chosen from four or five for a low energy and no strong Bragg peak, though so small a cell can be partly ordered or demixed. Learned potentials quenched them from the melt (NEP89, under 1 GPa, at about 1, 2 and 6 K/ps). The learned PET-MAD-S 1.6 annealed each briefly and kept whichever of 580 or more local disturbances, swaps of unlike atoms among them, lowered it, and r²SCAN relaxed it to about zero stress. Such a glass can still settle further, and a deposited film can be more porous, less pure or crystalline.", "atoms_in_a_cell": {"Nb": 40, "Ni": 60}, "in_r²SCAN_without_spin": {"density_g_cm3": 8.9, "one_cell's_rough_bulk_modulus_GPa": 210, "states_at_the_Fermi_level_per_eV_and_atom": 0.9, "mean_Bader_charges_e": {"Nb": 0.94, "Ni": -0.62}}}, "over_the_hops": {"on_Nb_sites": {"substitution_energy_eV": {"count": 2, "mean": {"r²SCAN": 0.88, "PBEsol": 0.89, "RPBE": 0.75}, "r²SCAN's_range": [0.82, 0.95], "r²SCAN's_standard_error": 0.06, "methods'_agreement_beyond_0.05_eV": {"on_each_member's_sign": {"agree": 2, "disagree": 0}, "on_each_pair's_order": {"agree": 1, "disagree": 0}}}, "binding_to_the_vacancy_eV": {"count": 2, "mean": {"r²SCAN": -0.09, "PBEsol": -0.09, "RPBE": -0.04}, "r²SCAN's_range": [-0.21, 0.03], "r²SCAN's_standard_error": 0.12, "methods'_agreement_beyond_0.05_eV": {"on_each_member's_sign": {"agree": 1, "disagree": 0, "too_close_to_tell": 1}, "on_each_pair's_order": {"agree": 1, "disagree": 0}}}, "barrier_eV": {"count": 2, "mean": {"r²SCAN": 0.24, "PBEsol": 0.31, "RPBE": 0.3}, "r²SCAN's_range": [0.24, 0.24], "r²SCAN's_standard_error": 0.0, "methods'_agreement_beyond_0.05_eV": {"on_each_member's_sign": {"agree": 2, "disagree": 0}, "on_each_pair's_order": {"agree": 0, "disagree": 0, "too_close_to_tell": 1}}}, "activation_over_the_host's_own_atom_eV": {"count": 2, "mean": {"r²SCAN": -0.47, "PBEsol": -0.46, "RPBE": -0.51}, "r²SCAN's_range": [-0.62, -0.32], "r²SCAN's_standard_error": 0.15, "methods'_agreement_beyond_0.05_eV": {"on_each_member's_sign": {"agree": 2, "disagree": 0}, "on_each_pair's_order": {"agree": 1, "disagree": 0}}}}, "on_Ni_sites": {"substitution_energy_eV": {"count": 2, "mean": {"r²SCAN": 1.13, "PBEsol": 1.19, "RPBE": 1.06}, "r²SCAN's_range": [1.13, 1.13], "r²SCAN's_standard_error": 0.0, "methods'_agreement_beyond_0.05_eV": {"on_each_member's_sign": {"agree": 2, "disagree": 0}, "on_each_pair's_order": {"agree": 0, "disagree": 0, "too_close_to_tell": 1}}}, "binding_to_the_vacancy_eV": null, "barrier_eV": null, "activation_over_the_host's_own_atom_eV": null}}, "hops": [{"hop": 1, "cell": 1, "between_sites_of": "Nb", "barrier_eV": {"r²SCAN": 0.24, "PBEsol": 0.32, "RPBE": 0.31}, "end_over_start_eV": {"r²SCAN": -0.31, "PBEsol": -0.28, "RPBE": -0.19}, "substitution_energy_eV": {"r²SCAN": 0.95, "PBEsol": 0.94, "RPBE": 0.84}, "binding_to_the_vacancy_eV": {"r²SCAN": 0.03, "PBEsol": 0.02, "RPBE": 0.06}, "activation_over_the_host's_own_atom_eV": {"r²SCAN": -0.62, "PBEsol": -0.59, "RPBE": -0.66}, "barrier_of_the_host's_own_atom_eV": {"r²SCAN": 0.83, "PBEsol": 0.89, "RPBE": 0.91}, "vacancy's_formation_energy_with_no_guest_eV": {"r²SCAN": 2.83, "PBEsol": 2.92, "RPBE": 2.54}, "log10_of_the_hop's_rate_per_s": {"100 °C": {"r²SCAN": 9.7, "PBEsol": 8.6, "RPBE": 8.7, "spread": 1.1}, "400 °C": {"r²SCAN": 11.4, "PBEsol": 10.8, "RPBE": 10.8, "spread": 0.6}}, "in_r²SCAN": {"with_no_vacancy": {"distance_from_the_site_Å": 0.1, "neighbours": {"Nb": {"count": 7, "shortest_Å": 2.82, "mean_Å": 2.94}, "Ni": {"count": 6, "shortest_Å": 2.7, "mean_Å": 2.84}}, "charge_e": 0.84, "volume_Å³": 3.3, "moment_μB": 0.0}, "at_the_start": {"neighbours": {"Nb": {"count": 7, "shortest_Å": 2.76, "mean_Å": 3.02}, "Ni": {"count": 5, "shortest_Å": 2.67, "mean_Å": 2.82}}, "charge_e": 0.84, "volume_Å³": 3.4, "moment_μB": 0.0, "atoms_near": "Ni 2.05 -0.70 1.56; Nb 0.36 0.84 -2.61; Ni -1.92 1.57 -1.23; Ni 1.32 -2.45 -0.12; Nb -0.31 -2.13 1.82; Ni -1.71 -0.68 -2.25; Nb 1.40 1.94 1.66; Ni 2.24 1.78 -0.72; Ni 0.41 -1.83 -2.32; Ni 0.24 0.24 2.97; Nb -2.98 -0.44 0.03; Nb -1.83 2.00 1.43; Nb -1.35 -2.79 -0.82; Ni -1.99 -0.35 2.50; Nb -0.29 3.32 -0.25"}, "at_the_top": {"neighbours": {"Nb": {"count": 3, "shortest_Å": 2.8, "mean_Å": 2.98}, "Ni": {"count": 4, "shortest_Å": 2.49, "mean_Å": 2.58}}, "charge_e": 0.86, "volume_Å³": 3.7, "moment_μB": 0.0, "atoms_near": "Ni 1.09 -0.69 2.13; Ni 0.35 -2.45 0.35; Ni -0.60 -1.75 -1.89; Ni 1.38 2.27 -0.44; Nb -0.87 1.02 -2.46; Nb 0.47 2.02 2.08; Nb -1.24 -1.93 2.25; Ni 1.63 -2.46 -1.71; Ni -2.77 -0.59 -1.98; Ni 2.79 -1.86 0.89; Ni -0.75 0.35 3.41; Ni 1.72 1.38 -2.73; Nb -1.32 3.30 0.16; Nb -2.24 -2.77 -0.38"}, "moving_most_across_the_top": "the guest", "at_the_end": {"neighbours": {"Nb": {"count": 3, "shortest_Å": 2.86, "mean_Å": 2.93}, "Ni": {"count": 8, "shortest_Å": 2.58, "mean_Å": 2.67}}, "charge_e": 0.85, "volume_Å³": 3.3, "moment_μB": 0.0}, "jump_Å": 2.71, "neighbours_left_behind": 8, "other_atoms_that_moved_over_1_Å": [], "band": [[0.0, 0.0], [0.1, 0.05], [0.2, 0.07], [0.4, 0.14], [1.1, 0.21], [1.7, 0.12], [2.3, -0.05], [2.5, -0.13], [2.6, -0.26], [2.7, -0.32]], "moved_with_spin": false, "rise_in_the_cell's_pressure_from_start_to_top_GPa": 0.49, "estimated_change_at_a_relaxed_volume_eV": {"barrier": 0.02}}}, {"hop": 2, "cell": 1, "between_sites_of": "Nb", "barrier_eV": {"r²SCAN": 0.24, "PBEsol": 0.31, "RPBE": 0.29}, "end_over_start_eV": {"r²SCAN": -0.03, "PBEsol": 0.01, "RPBE": 0.01}, "substitution_energy_eV": {"r²SCAN": 0.82, "PBEsol": 0.83, "RPBE": 0.67}, "binding_to_the_vacancy_eV": {"r²SCAN": -0.21, "PBEsol": -0.19, "RPBE": -0.14}, "activation_over_the_host's_own_atom_eV": {"r²SCAN": -0.32, "PBEsol": -0.33, "RPBE": -0.35}, "barrier_of_the_host's_own_atom_eV": {"r²SCAN": 0.77, "PBEsol": 0.83, "RPBE": 0.78}, "vacancy's_formation_energy_with_no_guest_eV": {"r²SCAN": 2.2, "PBEsol": 2.27, "RPBE": 2.02}, "log10_of_the_hop's_rate_per_s": {"100 °C": {"r²SCAN": 9.6, "PBEsol": 8.7, "RPBE": 8.9, "spread": 0.9}, "400 °C": {"r²SCAN": 11.3, "PBEsol": 10.8, "RPBE": 11.0, "spread": 0.5}}, "in_r²SCAN": {"with_no_vacancy": {"distance_from_the_site_Å": 0.1, "neighbours": {"Nb": {"count": 5, "shortest_Å": 2.74, "mean_Å": 2.97}, "Ni": {"count": 8, "shortest_Å": 2.39, "mean_Å": 2.68}}, "charge_e": 0.84, "volume_Å³": 3.1, "moment_μB": 0.0}, "at_the_start": {"neighbours": {"Nb": {"count": 4, "shortest_Å": 2.69, "mean_Å": 3.0}, "Ni": {"count": 10, "shortest_Å": 2.41, "mean_Å": 2.74}}, "charge_e": 0.84, "volume_Å³": 3.2, "moment_μB": 0.0, "atoms_near": "Ni 1.61 0.22 -1.78; Ni 0.22 -2.01 -1.37; Ni 1.41 -0.44 2.21; Nb -2.64 0.06 0.49; Ni -0.95 -0.45 2.50; Ni 2.11 -1.77 -0.06; Ni 0.93 2.63 0.04; Ni -1.48 2.43 -0.14; Ni -0.48 -0.15 -2.85; Ni -1.58 -2.25 1.03; Ni -2.14 -1.46 -1.45; Nb 2.89 0.59 0.42; Nb -0.49 2.05 2.10; Ni -2.32 1.08 -1.99; Nb 0.17 2.37 -2.37"}, "at_the_top": {"neighbours": {"Nb": {"count": 3, "shortest_Å": 2.9, "mean_Å": 3.09}, "Ni": {"count": 6, "shortest_Å": 2.33, "mean_Å": 2.5}}, "charge_e": 0.84, "volume_Å³": 3.3, "moment_μB": 0.0, "atoms_near": "Ni 0.05 -1.04 -2.09; Ni -1.13 0.39 2.03; Ni 2.04 -0.92 -0.82; Ni 1.31 0.82 1.89; Ni -2.01 -1.46 0.70; Nb -2.73 0.96 -0.09; Ni 1.34 1.14 -2.31; Nb 2.68 1.50 -0.18; Ni -2.30 -0.50 -2.05; Nb -0.61 2.88 1.46; Ni 0.71 -3.19 -0.71; Ni 3.29 -0.66 1.21; Nb -1.65 -2.88 -1.33"}, "moving_most_across_the_top": "the guest", "at_the_end": {"neighbours": {"Nb": {"count": 4, "shortest_Å": 2.97, "mean_Å": 3.13}, "Ni": {"count": 7, "shortest_Å": 2.35, "mean_Å": 2.53}}, "charge_e": 0.84, "volume_Å³": 3.1, "moment_μB": 0.0}, "jump_Å": 2.51, "neighbours_left_behind": 9, "other_atoms_that_moved_over_1_Å": [], "band": [[0.0, 0.0], [0.2, 0.04], [0.6, 0.15], [1.1, 0.23], [1.6, 0.15], [2.0, 0.03], [2.5, -0.05]], "moved_with_spin": false, "rise_in_the_cell's_pressure_from_start_to_top_GPa": 0.5, "estimated_change_at_a_relaxed_volume_eV": {"barrier": 0.04}}}, {"hop": 3, "cell": 2, "between_sites_of": "Ni", "no_barrier": "From both sites the guest relaxed to within 1 Å of one place, so it makes no hop between them.", "no_binding": "The guest's places with and without the vacancy are 2.4 Å apart, so the difference between two sites would count as binding.", "doubts": ["At the start, the guest lies over 1 Å from its place in the hop of the host's own atom."], "substitution_energy_eV": {"r²SCAN": 1.13, "PBEsol": 1.17, "RPBE": 1.03}, "barrier_of_the_host's_own_atom_eV": {"r²SCAN": 0.36, "PBEsol": 0.36, "RPBE": 0.3}, "vacancy's_formation_energy_with_no_guest_eV": {"r²SCAN": 2.02, "PBEsol": 2.16, "RPBE": 1.91}, "in_r²SCAN": {"with_no_vacancy": {"distance_from_the_site_Å": 0.1, "neighbours": {"Nb": {"count": 5, "shortest_Å": 2.62, "mean_Å": 2.77}, "Ni": {"count": 5, "shortest_Å": 2.29, "mean_Å": 2.42}}, "charge_e": 0.81, "volume_Å³": 2.8, "moment_μB": 0.0}, "at_the_start": {"neighbours": {"Nb": {"count": 6, "shortest_Å": 2.77, "mean_Å": 2.93}, "Ni": {"count": 7, "shortest_Å": 2.36, "mean_Å": 2.51}}, "charge_e": 0.82, "volume_Å³": 2.8, "moment_μB": 0.0, "atoms_near": "Ni 2.22 0.34 0.75; Ni -1.58 1.75 -0.43; Ni 0.31 2.29 0.89; Ni -0.40 -1.76 -1.81; Ni -0.88 -2.36 0.53; Ni 0.70 -1.20 2.18; Ni 1.02 1.97 -1.35; Nb 1.69 -2.19 -0.05; Nb -2.66 -0.78 -0.43; Nb -1.79 0.39 2.17; Nb 1.97 -0.36 -2.05; Nb -0.76 0.80 -2.72; Nb 0.54 1.16 3.09"}}}, {"hop": 4, "cell": 3, "between_sites_of": "Ni", "no_barrier": "From both sites the guest relaxed to within 1 Å of one place, so it makes no hop between them.", "no_binding": "The guest's places with and without the vacancy are 2.3 Å apart, so the difference between two sites would count as binding.", "doubts": ["At the start, the guest lies over 1 Å from its place in the hop of the host's own atom."], "substitution_energy_eV": {"r²SCAN": 1.13, "PBEsol": 1.2, "RPBE": 1.09}, "barrier_of_the_host's_own_atom_eV": {"r²SCAN": 0.3, "PBEsol": 0.25, "RPBE": 0.17}, "vacancy's_formation_energy_with_no_guest_eV": {"r²SCAN": 1.45, "PBEsol": 1.59, "RPBE": 1.39}, "in_r²SCAN": {"with_no_vacancy": {"distance_from_the_site_Å": 0.1, "neighbours": {"Nb": {"count": 7, "shortest_Å": 2.49, "mean_Å": 2.79}, "Ni": {"count": 4, "shortest_Å": 2.25, "mean_Å": 2.47}}, "charge_e": 0.8, "volume_Å³": 2.7, "moment_μB": 0.0}, "at_the_start": {"neighbours": {"Nb": {"count": 4, "shortest_Å": 2.62, "mean_Å": 2.76}, "Ni": {"count": 6, "shortest_Å": 2.31, "mean_Å": 2.5}}, "charge_e": 0.82, "volume_Å³": 2.9, "moment_μB": 0.0, "cell's_moment_μB": 2.8, "atoms_near": "Ni -0.79 1.48 -1.59; Ni -0.57 -1.09 -1.99; Ni -2.34 -0.76 -0.14; Ni -0.16 1.84 1.74; Ni 0.98 -1.96 1.32; Nb 2.03 0.50 1.58; Nb -1.03 -0.58 2.46; Ni -2.20 1.54 0.64; Nb 1.59 0.30 -2.24; Nb -0.84 -2.79 -0.13; Ni 2.35 2.34 -0.25"}}}], "run_times": ["r²SCAN relaxations and elastic bands in our DFT code, for a hop into a vacancy, 4 runs (99 atoms): 28 to 43 s each on one H200.", "searches for lower electronic states, and single points in r²SCAN, PBEsol and RPBE, in our DFT code, 7 runs (99 to 100 atoms): 40 to 126 s each on one H200.", "a search for paths on the learned potential PET-MAD-S 1.6, 4 runs (99 atoms): 63 to 483 s each on 4 vCPUs (Intel Xeon).", "r²SCAN relaxations and elastic bands in our DFT code, for a hop into a vacancy, 4 runs (99 atoms): 15 to 26 s each on one H100.", "searches for lower electronic states, and single points in r²SCAN, PBEsol and RPBE, in our DFT code, 8 runs (99 to 100 atoms): 41 to 112 s each on one H100.", "r²SCAN relaxations in our DFT code, of a guest on the host's site, 4 runs (100 atoms): 145 to 183 s each on 8 vCPUs (AMD EPYC 9755).", "r²SCAN relaxation of an element's crystal in our DFT code, 3 runs (1 atoms): 7 to 9 s each on 8 vCPUs (AMD EPYC).", "PBEsol relaxation of an element's crystal in our DFT code, 3 runs (1 atoms): 7 s each on 8 vCPUs (AMD EPYC).", "RPBE relaxation of an element's crystal in our DFT code, 3 runs (1 atoms): 6 to 8 s each on 8 vCPUs (AMD EPYC)."]}